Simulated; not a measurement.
{"formula": "C30H32N2O2S2Si2", "space_group": "P-1", "property": "spin–orbit splittings at the band edges", "method": {"name": "r²SCAN with spin–orbit coupling", "program": "dft", "known_error": "In our tests on 11 semiconductors with no atom heavier than tellurium, r²SCAN's split-off energies were typically 5% under the measured ones (in Carrier and Wei, arXiv:cond-mat/0403409), while its gaps are usually too narrow, and its spin splittings have had only one test against measurement (Sakano et al., arXiv:1205.3005)."}, "notes": ["The bands, and so the gap, were made self-consistent with spin–orbit coupling, with no atom moved.", "The crystal has an inversion, which with time reversal keeps every level twofold, so no band's spins are split.", "Coordinates of k are in the reciprocal axes of the conventional cell."], "caution": "The crystal's structure or ground state is in some doubt; see the notes after the results.", "structure": {"cell": {"a": 5.524, "b": 11.497, "c": 11.81, "alpha": 98.89, "beta": 98.33, "gamma": 96.85}, "sites": [["N", "2i", 0.2045, 0.4616, 0.4047], ["H", "2i", 0.0624, 0.5959, 0.9394], ["H", "2i", 0.059, 0.8817, 0.8485], ["H", "2i", 0.1262, 0.7251, 0.0497], ["H", "2i", 0.1069, 0.3929, 0.9415], ["H", "2i", 0.075, 0.9919, 0.1035], ["H", "2i", 0.0941, 0.7033, 0.7017], ["H", "2i", 0.1987, 0.0834, 0.2394], ["H", "2i", 0.1097, 0.9148, 0.5554], ["H", "2i", 0.3141, 0.3712, 0.7659], ["H", "2i", 0.3112, 0.5247, 0.1073], ["H", "2i", 0.3925, 0.0118, 0.5778], ["H", "2i", 0.4134, 0.1916, 0.918], ["H", "2i", 0.3704, 0.8857, 0.6463], ["H", "2i", 0.3986, 0.8375, 0.1909], ["H", "2i", 0.4775, 0.81, 0.831], ["H", "2i", 0.4548, 0.9413, 0.0985], ["Si", "2i", 0.1829, 0.0476, 0.7483], ["C", "2i", 0.0275, 0.0449, 0.18], ["C", "2i", 0.0261, 0.1667, 0.6979], ["C", "2i", 0.0179, 0.3439, 0.0003], ["C", "2i", 0.0551, 0.7475, 0.3343], ["C", "2i", 0.0565, 0.5296, 0.3502], ["C", "2i", 0.1512, 0.6513, 0.3731], ["C", "2i", 0.1736, 0.5292, 0.7244], ["C", "2i", 0.2256, 0.6541, 0.7436], ["C", "2i", 0.2712, 0.9565, 0.62], ["C", "2i", 0.346, 0.4674, 0.7796], ["C", "2i", 0.3919, 0.3495, 0.1303], ["C", "2i", 0.4059, 0.5247, 0.4669], ["C", "2i", 0.4381, 0.7136, 0.815], ["C", "2i", 0.4622, 0.1227, 0.8543], ["C", "2i", 0.4396, 0.4735, 0.1482], ["O", "2i", 0.1895, 0.2832, 0.0619], ["S", "2i", 0.4333, 0.6755, 0.4655]], "relaxed_in": "r²SCAN+rVV10", "starting_structure": "a measured one from the Crystallography Open Database"}, "values": {"r²SCAN_gap_without_the_coupling_eV": 1.88, "r²SCAN_gap_with_the_coupling_eV": 1.88, "valence_top_at": "near k = (−0.12, 0.25, 0.42)", "conduction_bottom_at": "near k = (−0.04, 0.46, 0.08)", "valence_spin_splitting_meV": 0, "valence_spin_splitting_coefficient_α_eV_Å": 0, "conduction_spin_splitting_meV": 0, "conduction_spin_splitting_coefficient_α_eV_Å": 0}, "ground_state": {"method": "r²SCAN+rVV10", "program": "dft", "energy_above_hull_meV_per_atom": 285, "magnetic_order": "none"}, "notes_on_the_results": {"notes": ["Without the coupling, neither edge is a threefold level that lies clear of the other bands, so no split-off energy is given.", "The remaining notes are on the crystal's structure and ground state.", "Its volume ends 6% smaller than in the measured structure from which it began. The calculation leaves out thermal and zero-point expansion.", "In our tests on crystals of molecules, so narrow a gap in r²SCAN+rVV10 was typically 25 to 40% narrower than HSE06's, which may itself be too narrow."]}, "run_times": {"this_property": ["r²SCAN single point, 2 runs (70 atoms): 9 s (16 k-points) and 30 s (63 k-points) on 16 vCPUs (Intel Xeon).", "r²SCAN single point with band energies, 3 runs (70 atoms, 16 k-points): from 28 s (bands at 15 k-points) to 48 s (bands at 52 k-points) on 16 vCPUs, summing to 1.8 min.", "r²SCAN+SOC single point with band energies (70 atoms, 16 k-points, with a search for the band edges over many further k-points): 83 s on 16 vCPUs (Intel Xeon).", "Together these used 61 vCPU-minutes."]}}